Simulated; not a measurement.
{"formula": "ZrRhSn", "space_group": "P-62c", "property": "dilute substitutional solute", "of": {"solute": "Al"}, "method": {"name": "r²SCAN supercell, relaxed in a fixed cell and corrected for its strain", "program": "dft", "known_error": "In pure non-magnetic metals, plain r²SCAN missed 22 measured heats of solution by 0.13 eV on average and up to 0.5, 32 changes of volume by 0.6 Å³ and up to 3.8, with transition metals' the worst, and 18 bindings with a vacancy by 0.07 eV and up to 0.2, and all three heats at saturation were 0.3 to 0.7 eV too high; no compound was checked."}, "notes": ["One atom of Al took the place of one of Sn or Zr or Rh in a supercell of 54 atoms that repeats every 10.4 Å, and the atoms were relaxed in the fixed cell. Each of four unlike sites was calculated.", "An element's sites are numbered in the order in which the structure lists them.", "The values leave out spin–orbit coupling."], "structure": {"cell": {"a": 7.352, "c": 7.299}, "sites": [["Zr", "6h", 0.0162, 0.4056, 0.25], ["Rh", "2b", 0, 0, 0.25], ["Rh", "4f", "1/3", "2/3", 0.5355], ["Sn", "6g", 0.7306, 0, 0]], "relaxed_in": "r²SCAN", "starting_structure": "a calculated one from the Materials Project"}, "values": {"replaces": "Sn", "heat_of_solution_from_its_element_eV": -1.03, "chemical_potential_of_the_replaced_atom_for_that_heat_from_its_element_eV": -0.77, "heat_of_solution_at_saturation_eV": 0.19, "change_of_volume_Å3_per_solute_atom": -5.0}, "ground_state": {"method": "r²SCAN", "program": "dft", "energy_above_hull_meV_per_atom": 0, "magnetic_order": "none"}, "notes_on_the_results": {"notes": ["Its heat of solution on Sn is −1.03 eV, counted from fcc Al (space group Fm-3m), so dissolving it gives off heat. That is for the growth of the host that favours the solute most, with a chemical potential, counted from the element at 0 K, of −0.77 eV for Sn, in equilibrium with solid ZrRh from the Materials Project. The heat would be 0.21 eV on Zr, 0.39 eV on Rh2 and 1.43 eV on Rh1, in the growth that favours each. So those differences needn't be site preferences. The Al prefers the site of Sn to that of Rh2 by 1.55 eV where the host is grown poorest in Sn, the site of Sn to that of Zr by 0.56 eV where it is poorest in Zr, and the site of Sn to that of Rh2 by 0.76 eV where it is poorest in Rh. At saturation the heat on Sn is 0.19 eV, with chemical potentials, counted from the elements at 0 K, of −1.12 eV for Al and −0.67 eV for Sn, in equilibrium with solid Zr₅Sn₄ from the Materials Project, solid RhAl from the Materials Project and solid Rh₂ZrAl from OQMD. That heat depends on how stable solid Rh₂ZrAl really is, for which only a predicted structure was used. The higher the heat at saturation, the less dissolves.", "With the Al on Sn, relaxing moves the nearest atoms: 4 Rh by 0.08 Å inwards; 6 Zr by 0.06 Å inwards on average. The Al ends 0.02 Å off the site, and as nearest neighbours has 4 Rh at 2.59 to 2.66 Å and 6 Zr at 3.00 to 3.16 Å. By the cell's stress and the host's bulk modulus, each atom of Al would shrink the crystal by 5.0 Å³, or 26% of a mean atom's volume. This state has no moments, and no run started with one on the solute.", "On Zr the Al would change the volume by −3.7 Å³, and has 5 Rh at 2.67 to 3.07 Å and 6 Sn at 3.12 Å. On Rh2 it would change the volume by +4.7 Å³, and has 1 Rh at 2.75 Å, 3 Sn at 2.78 Å and 6 Zr at 2.95 to 3.14 Å. On Rh1 it would change the volume by +6.0 Å³, and has 6 Sn at 2.78 Å and 3 Zr at 2.94 Å.", "No site between the atoms was calculated. Each cell was relaxed again after the Al had been pushed 0.3 Å off its place, so that no symmetry could hold it. That gained no more than 0.02 eV. A lower form may still have been missed. Zero-point motion and the entropy of vibrations are left out."]}, "run_times": {"this_property": ["Choice of a supercell: 2 s on 16 vCPUs (AMD EPYC).", "r²SCAN single point, 11 runs: from 57 s (54 atoms, 3×3×3 k-mesh, spin-polarised) to 4.9 min (54 atoms, 175 k-points) on 16 vCPUs (AMD EPYC), summing to 25 min.", "r²SCAN relaxation in a fixed cell, 12 runs (54 atoms, 3×3×3 k-mesh): from 45 s (5 steps) to 2.7 min (7 steps) on 16 vCPUs (AMD EPYC), summing to 20 min.", "Together these used 12 vCPU-hours.", "Its runs, timed or not, include those on the perfect crystal, but not any shared ones behind its elements' energies and its competing phases."]}}